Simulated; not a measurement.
{"formula": "Y2Te3", "space_group": "R-3m", "property": "point defect", "of": {"defect": "Te vacancy", "site": ["Te", "6c", 0, 0, 0.2196]}, "method": {"name": "r²SCAN+rVV10 supercell at one k-point, searched from several starting structures in PBEsol, corrected for its size, and set against HSE06's band edges", "program": "VASP 6.6.1, with our DFT code for the band edges and the permittivity, and pydefect 0.10.1 for the correction", "known_error": "Seven anion vacancies' levels were 0.6 eV from measured ones on average; formation energies were 0.5 eV off for Schottky and Frenkel pairs, nearly all in halides, and a like calculation of neutral oxygen vacancies was 0.8 eV off."}, "notes": ["Charges from +2 to 0 were calculated, in a supercell of 50 atoms whose images lie 11.5 Å apart. There, at one mean-value k-point, away from Γ, VASP relaxed seven defect structures with PBEsol, and then, with r²SCAN+rVV10, the best at each charge that the defect held. A relaxation stops, often at its first step in the second functional, once it is predicted to gain under 4 meV more in the first or 8 meV in the second, and that gain is counted. One that runs out of steps may have up to 50 meV left. The size correction (after Kumagai and Oba) uses a static permittivity of 7.7 to 17.2 by axis. Of two sites it is on the one that is lowest at a charge of +2, by 1.14 eV in PBEsol. Its other charges were started only there, and on another site its levels may differ.", "The remaining notes are on the crystal's structure and ground state.", "The gap in r²SCAN+rVV10 is typically 20 to 30% too narrow, by our tests.", "With spin–orbit coupling a gap in r²SCAN+rVV10 is usually too narrow, so it needn't be nearer the real one than the gap without."], "caution": "Some of these results are doubtful; see the notes after them.", "structure": {"cell": {"a": 4.365, "c": 31.413}, "sites": [["Y", "6c", 0, 0, 0.3969], ["Te", "3a", 0, 0, 0], ["Te", "6c", 0, 0, 0.2196]], "relaxed_in": "r²SCAN+rVV10", "starting_structure": "a calculated one from the Alexandria database"}, "values": {"host_band_gap_eV": 1.51, "stable_charges": [2, 1, 0], "further_charges_may_be_stable": true, "transition_levels": [{"charges": "+2/+1", "above_valence_band_eV": 0.68, "below_conduction_band_eV": 0.83}, {"charges": "+1/0", "above_valence_band_eV": 1.34, "below_conduction_band_eV": 0.17}], "formation_energy_with_fermi_level_at_valence_band_top_eV": {"+2": 1.17, "+1": 1.85, "0": 3.19}, "formation_energy_with_fermi_level_in_mid_gap_eV": 2.61, "growth_for_these_energies": {"favours_the_defect": "most", "chemical_potentials_from_elements_at_0_K_eV": {"Te": -0.62}, "in_equilibrium_with": ["solid Y₃Te₄ (structure by analogy)"]}, "opposite_growth": {"chemical_potentials_from_elements_at_0_K_eV": {"Te": -0.32}, "in_equilibrium_with": ["solid YTe₂ from Alexandria"], "adds_to_formation_energy_eV": 0.3}, "unpaired_electrons": {"+2": 0, "+1": 1, "0": 0}, "capture_of_a_carrier": {"charge_before": 2, "captures": "electron", "zero_phonon_line_eV": 0.83, "relaxation_energy_eV": 0.38, "mean_phonon_energy_meV": 13, "huang_rhys_factor": 29.1, "classical_barrier_to_nonradiative_capture_eV": 0.14, "emission_peak_if_radiative_eV": 0.45, "emission_width_at_300_K_eV": 0.33}}, "ground_state": {"method": "r²SCAN+rVV10", "program": "our DFT code", "energy_above_hull_meV_per_atom": 74, "magnetic_order": "none"}, "notes_on_the_results": {"notes": ["Aligned by the mean electrostatic potential, HSE06's valence-band top lies 0.20 eV below r²SCAN+rVV10's, and its conduction-band bottom 0.10 eV above r²SCAN+rVV10's, whose gap is 1.22 eV with the supercell's settings. These values leave out spin–orbit coupling, which narrows the ground state's gap by 0.21 eV. Unless it is said below, a deep level stays put while those edges move, so its depth changes by that edge's shift.", "At a charge of +2, its 3 nearest Y (at first 2.97 Å away) move about 0.35 Å outwards. At a charge of +1, with one unpaired electron and 82% of the atoms' spin on three Y, its 3 nearest Y (at first 2.97 Å away) move about 0.1 Å outwards. At a charge of 0, its 3 nearest Y (at first 2.97 Å away) move about 0.05 Å inwards.", "At a charge of +2 the defect can capture an electron from the conduction-band bottom, which frees 0.83 eV. The atoms then move, by 5.4 amu^½ Å in mass-weighted distance, and give 0.38 eV to phonons, so the emission peaks at 0.45 eV. Of that relaxation, 0.07 eV is the correction for the cell's size, mostly for the ions' polarisation beyond it. The motion and its forces are only those within the cell. By the forces that set off that motion, the phonons' mean energy is 13 meV, and so the Huang–Rhys factor is 29. That makes the band 0.16 eV wide at half its height in the cold, and 0.33 eV at 300 K. The two states' parabolas cross 0.14 eV up, which is the classical barrier to capture without light. Any error in HSE06's gap passes into these energies. Stiff modes rule the phonons' mean energy, so the Huang–Rhys factor is a lower bound. In our tests in GaN, this method's emission peaks were 0.15 to 0.9 eV too low.", "No run was made at a negative charge, since the search stops where PBEsol shows no level of the defect's own for more electrons, so such a state isn't ruled out.", "The remaining notes are on the crystal's structure and ground state.", "The crystal lies 74 meV per atom above another structure of this formula, one from the Materials Project in space group Fddd."]}, "run_times": {"this_property": ["Our DFT code, r²SCAN single point, 2 runs (5 atoms): 5 s (64 k-points) and 9 s (338 k-points) on 4 vCPUs (Intel Xeon).", "Our DFT code, r²SCAN single point with band energies, 4 runs (5 atoms): from 7 s (64 k-points, bands at 19 k-points) to 9 s (64 k-points, bands at 49 k-points) on 4 vCPUs (Intel Xeon), summing to 31 s.", "Our DFT code, HSE06 single point with band energies (5 atoms, 100 k-points, bands at 4 k-points): 80 s on 16 vCPUs (Intel Xeon).", "Our DFT code, r²SCAN DFPT Γ-point phonons, permittivity and Born charges with their ground state (5 atoms, 100 k-points, 500-point k-mesh for the density and further k-points of its own for the field's response): 71 s on 16 vCPUs (Intel Xeon).", "pydefect, finite-size charge corrections, 8 runs: 2 to 4 s each on 4 vCPUs, summing to 27 s.", "Its runs, timed or not, include those on the perfect crystal, and any on an element, but not those behind its hull of competing phases."]}}